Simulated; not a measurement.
{"formula": "NaCeSn", "space_group": "P6_3/mmc", "property": "electric field gradients and quadrupole couplings", "method": {"name": "r²SCAN", "program": "dft", "known_error": "In our tests on 74 crystals, none a known magnet or with a U, 83 quadrupole couplings lay typically 10% from the measured ones, but small ones can be far off, and in four salts with nearly degenerate d orbitals Fe's Mössbauer splittings were mostly 1.6 to 3 times too large."}, "notes": ["The gradients are for atoms at rest. Vzz is the tensor's principal value of largest size. A coupling is the size of eQVzz/h, for the isotope's tabulated quadrupole moment Q (Stone, IAEA, INDC(NDS)-0833, 2021).", "Spin–orbit coupling is left out, which can move the gradients at and beside Ce and Sn. In our tests it moved some heavy elements' by next to nothing, and Bi's in Bi₂Se₃ by over half.", "The remaining notes are on the crystal's structure and ground state.", "r²SCAN leaves the 4f electron of trivalent Ce at the Fermi level, which can make an insulator a metal. A partly filled 4f shell has several states in r²SCAN, and a calculation can end in one that is up to 0.1 eV per atom above the lowest.", "r²SCAN can give a metal moments that are too large, or that the real one lacks, and can choose the wrong order."], "caution": "Some of these results are doubtful; see the notes after them.", "structure": {"cell": {"a": 5.564, "c": 6.643}, "sites": [["Na", "2a", 0, 0, 0], ["Ce", "2c", "1/3", "2/3", 0.25], ["Sn", "2d", "1/3", "2/3", 0.75]], "relaxed_in": "r²SCAN", "starting_structure": "a calculated one from the Open Quantum Materials Database"}, "values": {"sites": {"Na": {"Vzz_1e21_V_per_m2": 0.48, "asymmetry": 0.01, "Vzz_axis": "along c (towards a neighbouring Na)", "isotope": "23Na", "quadrupole_coupling_size_MHz": 1.2, "highest_NQR_line_MHz": 0.598}, "Ce": {"Vzz_1e21_V_per_m2": null}, "Sn": {"Vzz_1e21_V_per_m2": -3.65, "asymmetry": 0.03}}}, "ground_state": {"method": "r²SCAN", "program": "dft", "energy_above_hull_meV_per_atom": 0, "magnetic_order": "antiferromagnetic", "kind_of_order_is_decided_in_this_method": false}, "notes_on_the_results": {"notes": ["In 10²¹ V/m², Vzz comes out as −4.94 (asymmetry 0.06) at Ce. That isn't given as a value, since the f shell may be partly filled, and this calculation can't be relied on for which of its orbitals are filled.", "Among the atoms of Na, Vzz lies along 2 different directions.", "At Sn, a coarser mesh of k-points may change the gradient by up to a quarter, or by 0.04 × 10²¹ V/m² where it is small.", "The gradients are those of the magnetic state, whose order, uneven filling of the orbitals or slight distortion can give a site a gradient or an asymmetry that the structure's symmetry forbids. Where it makes a site's atoms differ, the largest is given. Vzz runs from +0.45 to +0.48 at Na. An NQR line leaves out the hyperfine field of that order, which would split it.", "The remaining notes are on the crystal's structure and ground state.", "The magnetic order is undecided, since the lowest states are too close to rank with confidence."]}, "run_times": {"this_property": ["r²SCAN single point with electric field gradients, with its SCF unconverged (12 atoms, 540 k-points, spin-polarised): 17 min on 16 vCPUs (Intel Xeon).", "r²SCAN single point with electric field gradients, 2 runs (12 atoms, spin-polarised): 6.3 min (270 k-points) and 9.5 min (540 k-points) on 16 vCPUs (Intel Xeon).", "Together these used 8.9 vCPU-hours."]}}